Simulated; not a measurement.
{"formula": "Ba2Cu3Zn", "space_group": "Fmmm", "property": "relaxed structure and formation energy", "method": {"name": "r²SCAN", "program": "dft", "known_error": "On alloys and other crystals with few anions or none in our tests, it missed measured formation enthalpies by 0.05 eV per atom and volumes by 1.5% on average. Its competing phases and elements may have used any of our builds. Put on one zero, their energies agreed within 0.13 meV per atom in nine of ten, but about one magnetic run in fifty ended in another state."}, "notes": ["A learned potential took the relaxation's first steps, and DFT finished it. No distortion of lower symmetry was looked for, except any that an order of spins or orbitals brings, so the crystal may be unstable against one.", "The hull is built from a list of measured and predicted phases of these elements, in the same method. Most of those were relaxed by a learned potential and then loosely by DFT, which in a few left the potential's cell as it was.", "In our tests the cohesive energies of 22 transition metals missed by 0.4 eV per atom on average, and a compound carries its elements' errors in proportion.", "The states at the Fermi level are averaged over about 0.1 eV.", "A label such as Ba1 counts that element's sites, in the structure's order.", "The formation energy is relative to bcc Ba, fcc Cu and hcp Zn.", "Our list of phases has no other structure of this formula, so none was compared."], "values": {"formation_energy_eV_per_atom": -0.033, "energy_above_hull_meV_per_atom": 66, "cohesive_energy_eV_per_atom": 2.9, "band_gap_eV": 0.0, "states_at_fermi_level_per_eV_per_atom": 0.64, "unenhanced_sommerfeld_coefficient_mJ_per_K2_per_mol_of_atoms": 1.51, "density_g_per_cm3": 5.76, "volume_Å3_per_atom": 25.49, "magnetic_order": "none", "dimensions_of_bonding": 3, "is_polar": false, "nearest_neighbours_Å": {"Cu–Cu": 2.51, "Cu–Zn": 2.56, "Ba–Cu": 3.37}, "neighbours": {"Ba1": "8 Cu (4 at 3.42 and 4 at 3.43 Å) and 4 Zn at 3.42 Å", "Ba2": "10 Cu (2 at 3.37, 4 at 3.38 and 4 at 3.44 Å) and 2 Zn at 3.42 Å", "Cu1": "2 Cu at 2.52 Å, 1 Zn at 2.58 Å and 6 Ba (2 at 3.37 and 4 at 3.43 Å)", "Cu2": "2 Cu at 2.51 and 2.52 Å, 1 Zn at 2.56 Å and 6 Ba (2 at 3.38, 2 at 3.42 and 2 at 3.44 Å)", "Zn": "3 Cu (2 at 2.56 and 1 at 2.58 Å) and 6 Ba at 3.42 Å"}, "lowest_mixture_of_other_formulas": [{"formula": "BaCu2Zn", "space_group": "R-3m", "share_of_atoms": 0.667, "formation_energy_eV_per_atom": -0.129, "structure_is_from": "Alexandria"}, {"formula": "BaCu", "space_group": "P6_3/mmc", "share_of_atoms": 0.333, "formation_energy_eV_per_atom": -0.039, "structure_is_from": "the Materials Project"}], "energy_above_that_mixture_meV_per_atom": 66}, "structure": {"cell": {"a": 8.82, "b": 9.116, "c": 15.217}, "sites": [["Ba", "8f", 0.25, 0.25, 0.25], ["Ba", "8h", 0, 0.247, 0], ["Cu", "8i", 0, 0, 0.1647], ["Cu", "16n", 0.2479, 0, 0.0826], ["Zn", "8i", 0, 0, 0.3341]], "relaxed_in": "r²SCAN", "before_relaxation": {"source": "a calculated one from the Alexandria database", "space_group": "Fmmm", "cell": {"a": 8.943, "b": 9.116, "c": 15.448}, "sites": [["Ba", "8f", 0.25, 0.25, 0.25], ["Ba", "8h", 0, 0.2474, 0], ["Cu", "8i", 0, 0, 0.1649], ["Cu", "16n", 0.2473, 0, 0.0825], ["Zn", "8i", 0, 0, 0.3339]]}}, "notes_on_the_results": {"notes": ["No lower state came from starting with parallel or opposed spins."]}, "run_times": {"relaxation_and_ground_state": ["The learned potential PET-MAD, first guess at the structure, which DFT may not use (12 atoms): 14 s on 4 vCPUs (AMD EPYC).", "r²SCAN single point, 6 runs (12 atoms): from 20 s to 52 s (both of those: 128 k-points, spin-polarised, light settings) on 4 vCPUs, summing to 3.8 min.", "r²SCAN single point, 5 runs: from 11 s (12 atoms, 288 k-points) to 24 s (24 atoms, 64 k-points, spin-polarised, light settings) on 16 vCPUs (AMD EPYC), summing to 89 s.", "r²SCAN relaxation (12 atoms, 147 k-points, 5 steps): 10 s on 16 vCPUs (AMD EPYC).", "r²SCAN single point with band energies (12 atoms, 147 k-points, bands at 137 k-points): 17 s on 16 vCPUs (AMD EPYC).", "Together these used 47 vCPU-minutes."]}}